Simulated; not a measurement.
{"formula": "Li2Cu2TeO6", "space_group": "C2/m", "property": "refractive index and optical absorption", "method": {"name": "r²SCAN by independent particles, moved to HSE06's gap, without excitons, local fields, phonons or spin–orbit coupling", "program": "dft", "known_error": "We have no test on magnets, and in our tests on 54 other crystals with direct gaps over 1.2 eV, it missed the refractive index measured below the gap by 3% on average."}, "notes": ["The onsets share the error of HSE06's gap. In our tests on nine magnetic oxides of copper, HSE06's gap was always wider than the measured one, by 1.4 eV on average.", "The remaining notes are on the crystal's structure and ground state.", "r²SCAN can choose the wrong magnetic order, or give one to a crystal that really has none."], "caution": "Some of these results are doubtful; see the notes after them.", "structure": {"cell": {"a": 5.685, "b": 8.59, "c": 5.356, "beta": 115.76}, "sites": [["Li", "4g", 0, 0.1999, 0], ["Cu", "4h", 0, 0.3366, 0.5], ["Te", "2c", 0, 0, 0.5], ["O", "4i", 0.2374, 0, 0.3202], ["O", "8j", 0.1936, 0.1662, 0.7444]], "relaxed_in": "r²SCAN", "starting_structure": "a calculated one from the Materials Project"}, "values": {"refractive_index_at_long_wavelengths": 1.9, "electronic_permittivity": 3.62, "refractive_index_at_589_nm": 1.95, "refractive_index_at_589_nm_by_polarisation": {"along c": 1.8, "perpendicular to the bc plane": 1.91, "along b": 2.13}, "birefringence_at_long_wavelengths": 0.28, "birefringence_at_589_nm": 0.333, "abbe_number": 23, "onset_of_direct_absorption_at_1_per_μm_eV": 3.97, "onset_above_band_gap_eV": 0.05, "onset_of_direct_absorption_at_10_per_μm_eV": 3.99, "direct_absorption_at_589_nm_per_μm": 0, "efficiency_of_an_ideal_solar_cell_0.5_μm_thick_by_direct_absorption_percent": 0.0}, "ground_state": {"method": "r²SCAN", "program": "dft", "energy_above_hull_meV_per_atom": 16, "magnetic_order": "antiferromagnetic"}, "notes_on_the_results": {"notes": ["Every transition is moved up by 2.30 eV, which makes the least direct gap 3.97 eV, as in HSE06. The band gap in HSE06 is 3.92 eV, and without phonons nothing is absorbed between the two.", "The transition across r²SCAN's least direct gap is weak: its Kane energy 2|p|²/m is 0.11 eV, as a mean over polarisations. No transition at that point up to 3.0 eV higher has a mean Kane energy of 1 eV. But absorption is strong just above that gap, so the transition across the least direct gap doesn't describe the edge.", "Some polarisation reaches 1 per μm at 3.97 eV, and at 4.05 eV all of them do, a spread of 0.08 eV. The first polarisation lies at 26° from b and the last nearly perpendicular to the ab plane, 89° apart.", "Up to 11 eV, the mean ε₂, smoothed, has peaks of 3.3 at 4.1 eV, 1.4 at 4.8 eV, 2.6 at 6.9 eV and 2.4 at 10.3 eV.", "The shift exceeds the gap that it corrects, so the strength of the absorption near the edge is uncertain. Where that absorption is strong, the index is uncertain too, even at long wavelengths. In a magnet one shift for all transitions is crude, and those within an ion's own shell, which colour many such crystals, are missing. If p, d or f levels of Te form a band edge, spin–orbit coupling mixes them, which can brighten a weak or forbidden transition, though not one that parity forbids, and can shrink the spread between polarisations.", "The remaining notes are on the crystal's structure and ground state.", "Without a U, the gap in r²SCAN of a compound with moments on an open d shell can be several times too narrow."]}, "run_times": {"this_property": ["HSE06 single point with band energies (22 atoms, 32 k-points, bands at 5 k-points, spin-polarised): 75 s on 16 vCPUs (AMD EPYC).", "r²SCAN single point with independent-particle optics, 2 runs (22 atoms, 168 k-points, spin-polarised): 71 s (1 k-point for the optics, 30 empty bands) and 17 min (56 empty bands) on 16 vCPUs (AMD EPYC).", "Together these used 5.1 vCPU-hours."]}}